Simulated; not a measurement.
{"formula": "ScCuIn5", "space_group": "P4/mmm", "property": "optical response and colour of a metal", "method": {"name": "r²SCAN", "program": "dft", "known_error": "In our tests on 21 metals, its reflectance near 633 nm missed the measured one by 4 percentage points in the median, but by 19 to 28 in copper, TiN and AuAl₂, and in an earlier test by 38 in VN."}, "notes": ["The spectrum is that of independent particles, without local fields or spin–orbit coupling. The free electrons' damping isn't calculated, but taken as 0.1 eV. The transitions between bands are smeared by 0.1 eV, and their lifetimes, which would smooth peaks and dips, are left out.", "A reflectance is a flat surface's at normal incidence, and the colour is that of its mirror reflection in daylight. They and ε are means over polarisations. The film is free-standing and has that mean ε, and the sunlight is AM1.5G. The sphere is far smaller than the wavelength, and a value for a range is a mean over photon energy.", "The lowest plasmon is taken as the first energy at which ε₁ rises through zero with an ε₂ under 2, or under 5 if that zero is sharp. The strongest peak of energy loss can lie far higher. Over 8 eV ε₁ often grazes zero, so the plasmon can be many eV wide, and another zero could have counted. Its energy hasn't been tested against measurement."], "values": {"unscreened_plasma_energy_of_free_electrons_eV": 5.73, "least_unscreened_plasma_energy_over_polarisations_eV": 5.49, "polarisation_of_plasmon_and_onset": "none, as they are those of the mean ε", "lowest_plasmon_eV": 11.94, "interband_onset_eV": null, "reflectance_percent": {"450 nm": 67, "550 nm": 67, "633 nm": 68, "650 nm": 67}, "permittivity_at_633_nm": {"ε1": -12, "ε2": 29}, "interband_ε2": {"0.5 eV": 74, "0.75 eV": 68, "1 eV": 38, "1.25 eV": 38, "1.5 eV": 34, "2 eV": 28, "3 eV": 16, "5 eV": 3.9}, "plasmonic_quality_−ε1/ε2_at_633_nm": 0.4, "colour_CIELAB": {"L*": 86, "a*": 1, "b*": 1, "C*": 1}, "sunlight_absorbed_by_an_opaque_piece_percent": 30, "daylight_through_a_10_nm_film_percent": 16, "width_of_hyperbolic_range_eV": 0.0, "absorption_of_a_small_sphere_in_water_um2_per_um3": {"400 to 700 nm": 11, "700 to 1350 nm": 3.7}, "mean_interband_ε2_from_800_to_2500_nm": 49}, "structure": {"cell": {"a": 4.594, "c": 7.321}, "sites": [["Sc", "1a", 0, 0, 0], ["Cu", "1b", 0, 0, 0.5], ["In", "1c", 0.5, 0.5, 0], ["In", "4i", 0, 0.5, 0.2947]], "relaxed_in": "r²SCAN", "starting_structure": "a calculated one from the Alexandria database"}, "ground_state": {"method": "r²SCAN", "program": "dft", "energy_above_hull_meV_per_atom": 40, "magnetic_order": "none"}, "notes_on_the_results": {"notes": ["The free electrons' plasma energy is 5.73 eV (5.8 across c and 5.5 along c). With the transitions between bands, the lowest plasmon lies at 11.94 eV, where the mean ε₁ rises through zero and ε₂, with the free electrons' part, is 0.27.", "The mean ε₂ of the transitions between bands is already over 1 at 0.3 eV, the lowest energy that is looked at, so no onset is given. A clear window, in which it stays under 1 just above the plasmon, is looked for only where the plasmon lies under 5 eV.", "At 633 nm, depending on the polarisation, it reflects 66% across c and 70% along c, a contrast of 4 points.", "The absorption of a small sphere of it in water has no strong, clear peak between 0.5 and 5 eV, but rises to 81 μm² per μm³ by 5 eV. The sphere's plasmon needs ε₁ near −3.5 and a small ε₂."]}, "run_times": {"this_property": ["r²SCAN single point with independent-particle optics (7 atoms, 384 k-points, 192-point k-mesh for the optics, 99 bands, k·p interpolation between the k-points): 59 s on 4 vCPUs (AMD EPYC)."]}}